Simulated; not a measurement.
{"formula": "MnFe6Ga", "space_group": "P-6m2", "property": "relaxed structure and formation energy", "method": {"name": "r²SCAN", "program": "dft", "known_error": "On magnetic metals in our tests, it missed measured formation enthalpies by 0.08 eV per atom and volumes by 2% on average. Its competing phases and elements may have used one too. Put on one zero, their energies agreed within 0.13 meV per atom in nine of ten, but about one magnetic run in fifty ended in another state."}, "notes": ["A learned potential took the relaxation's first steps, and DFT finished it. No distortion of lower symmetry was looked for, except any that an order of spins or orbitals brings, so the crystal may be unstable against one.", "The hull is built from a list of measured and predicted phases of these elements, in the same method. Most of those were relaxed by a learned potential and then loosely by DFT, which in a few left the potential's cell as it was.", "In our tests the cohesive energies of 22 transition metals missed by 0.4 eV per atom on average, and a compound carries its elements' errors in proportion.", "The states at the Fermi level are averaged over about 0.1 eV.", "A label such as Fe1 counts that element's sites, in the structure's order.", "The formation energy is relative to antiferromagnetic δ-Mn (lower in r²SCAN than its usual form), ferromagnetic bcc Fe and α-Ga.", "Our list of phases has no other structure of this formula, so none was compared.", "r²SCAN puts the magnetic metals Cr, Fe and Co too low in energy beside many of their compounds, so one that has been made can seem unstable, most of all where that element is among its competing phases. In our tests, the formation energies of CoSb, Co₂P, Zr₂Co, HfCo₂, FeGe, FeSi and Cr₃Si lay about 0.1 to 0.2 eV per atom above measured ones, but those of Pt's alloys with Cr or Fe (CrPt₃, FePt, FePt₃ and Fe₃Pt) lay about as far below.", "r²SCAN can give a metal moments that are too large, or that the real one lacks, and can choose the wrong order."], "values": {"formation_energy_eV_per_atom": 0.045, "energy_above_hull_meV_per_atom": 118, "cohesive_energy_eV_per_atom": 4.21, "band_gap_eV": 0.0, "states_at_fermi_level_per_eV_per_atom": 0.67, "unenhanced_sommerfeld_coefficient_mJ_per_K2_per_mol_of_atoms": 1.59, "density_g_per_cm3": 7.87, "volume_Å3_per_atom": 12.13, "magnetic_order": "ferrimagnetic", "kind_of_order_is_decided_in_this_method": true, "net_moment_μB_per_formula_unit": 10.16, "dimensions_of_bonding": 3, "is_polar": false, "nearest_neighbours_Å": {"Fe–Fe": 2.45, "Fe–Ga": 2.59, "Mn–Fe": 2.59}, "neighbours": {"Mn": "12 Fe (6 at 2.59 and 6 at 2.62 Å) [anticuboctahedron]", "Fe1": "8 Fe (2 at 2.47, 4 at 2.53 and 2 at 2.70 Å), 2 Mn at 2.59 Å and 2 Ga at 2.61 Å [anticuboctahedron]", "Fe2": "8 Fe (2 at 2.45, 4 at 2.53 and 2 at 2.71 Å), 2 Ga at 2.59 Å and 2 Mn at 2.62 Å [anticuboctahedron]", "Ga": "12 Fe (6 at 2.59 and 6 at 2.61 Å) [anticuboctahedron]"}, "shortest_distances_of_other_pairs_Å": {"Mn–Ga": 3.65}, "lowest_mixture_of_other_formulas": [{"formula": "Fe5Ga", "space_group": "C2/m", "share_of_atoms": 0.5, "formation_energy_eV_per_atom": -0.09, "structure_is_by_analogy": true}, {"formula": "Fe", "share_of_atoms": 0.333}, {"formula": "Mn3Ga", "space_group": "I4/mmm", "share_of_atoms": 0.167, "formation_energy_eV_per_atom": -0.172, "structure_is_from": "the Materials Project"}], "energy_above_that_mixture_meV_per_atom": 118}, "structure": {"cell": {"a": 5.169, "c": 4.194}, "sites": [["Mn", "1a", 0, 0, 0], ["Fe", "3j", 0.5074, 0.4926, 0], ["Fe", "3k", 0.8249, 0.1751, 0.5], ["Ga", "1d", "1/3", "2/3", 0.5]], "relaxed_in": "r²SCAN", "before_relaxation": {"source": "a calculated one from the Alexandria database", "space_group": "P-6m2", "cell": {"a": 5.131, "c": 4.115}, "sites": [["Mn", "1a", 0, 0, 0], ["Fe", "3j", 0.5069, 0.4931, 0], ["Fe", "3k", 0.8278, 0.1722, 0.5], ["Ga", "1d", "1/3", "2/3", 0.5]]}}, "run_times": {"relaxation_and_ground_state": ["The learned potential PET-OMat, first guess at the structure, which DFT may not use (8 atoms): 10 s on 4 vCPUs (Intel Xeon).", "r²SCAN single point, 17 runs (8 atoms, spin-polarised): from 9 s (150 k-points) to 78 s (1,200 k-points) on 4 vCPUs, summing to 9.4 min.", "r²SCAN single point, 8 runs (spin-polarised, light settings): from 8 s (16 atoms, 320 k-points) to 32 s (8 atoms, 576 k-points) on 16 vCPUs, summing to 2.5 min.", "r²SCAN relaxation, 3 runs (8 atoms, spin-polarised): from 23 s (441 k-points, 6 steps) to 98 s (441 k-points, 8 steps) on 4 vCPUs (Intel Xeon), summing to 3.1 min.", "r²SCAN single point, 3 runs (8 atoms, 576 k-points, spin-polarised, light settings): 2.0 to 2.8 min each on 4 vCPUs (Intel Xeon), summing to 7.0 min.", "r²SCAN single point with band energies (8 atoms, 1,200 k-points, bands at 209 k-points, spin-polarised): 2.0 min on 4 vCPUs (Intel Xeon Platinum 8488C).", "Together these used 2.1 vCPU-hours."]}}